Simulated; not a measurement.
{"formula": "Y3MnInS7", "space_group": "P6_3", "property": "altermagnetism and spin splitting", "method": {"name": "r²SCAN", "program": "dft", "known_error": "Its classing of a given order agreed with a second analysis for all 137 antiferromagnets in our tests, and r²SCAN overstated the largest splitting by 40% in the one metal that we set against photoemission (Yang et al., arXiv:2405.12575)."}, "notes": ["These values belong to the calculated collinear order, which may well not be the real one, and another order would have others.", "The remaining notes are on the crystal's structure and ground state.", "r²SCAN can choose the wrong magnetic order, or give one to a crystal that really has none."], "caution": "Some of these results are doubtful; see the notes after them.", "structure": {"cell": {"a": 9.745, "c": 6.328}, "sites": [["Y", "6c", 0.1522, 0.3783, 0], ["Mn", "2a", 0, 0, 0.3263], ["In", "2b", "1/3", "2/3", 0.4346], ["S", "2b", "1/3", "2/3", 0.8136], ["S", "6c", 0.0796, 0.5683, 0.25], ["S", "6c", 0.1078, 0.2408, 0.5964]], "relaxed_in": "r²SCAN", "starting_structure": "a guess, made by putting other elements into a known structure and scaling its cell"}, "values": {"is_altermagnet": true, "largest_spin_moment_within_a_sphere_μB": 4.21, "wave_type": "g", "mean_splitting_in_the_top_1_eV_of_filled_states_eV": 0.012, "mean_splitting_in_the_bottom_1_eV_of_empty_states_eV": 0.021, "largest_splitting_in_those_filled_states_eV": 0.055, "is_clearly_below_other_sorts_of_order": false, "best_other_order_less_best_altermagnet_meV_per_magnetic_atom": 0.0}, "ground_state": {"method": "r²SCAN", "program": "dft", "energy_above_hull_meV_per_atom": 49, "magnetic_order": "antiferromagnetic"}, "notes_on_the_results": {"notes": ["In the calculated order, spins are opposed in all of the Mn–Mn pairs at 3.16 Å. The real crystal's pattern can be another.", "It is an altermagnet, of g-wave type. No translation or inversion takes one spin's atoms to the other's, but a sixfold screw rotation does. So the two spins' bands are split, with a sign that changes across four surfaces through Γ. Of the orders that were searched, the best that isn't an altermagnet lies within 0.5 meV per Mn of it, which is too close to rank. That compares the best order of each sort on the structure and k-points of the search's rougher runs, and so leaves out what each gains by relaxing. The two oppose about the same shares of the near pairs of spins, so a list of orders by those shares may show them as one. An order that alternates from cell to cell is no altermagnet. For each of the 3 distinct ways to double the cell, the one that is most like this order was also run, with no atom moved from this order's own relaxed structure. The lowest of those, which alternates across the (100) planes, lies within 0.5 meV per Mn of it, which is too close to rank. The energy that is given for the best other order counts the lowest of the doubled cells too.", "The splittings leave out spin–orbit coupling, and are between each band and the same band of the other spin at its k-point. A mean splitting is over a mesh of 251 k-points that is skewed to keep off the planes where symmetry allows no splitting. The largest splitting found in the top 1 eV of the filled states is 0.055 eV, between −0.20 and −0.14 eV from the valence top, at a point near k = (0.3, 0, 0.36). Bands are paired in order of energy, which understates a splitting where they cross. Here k is in the reciprocal axes of the conventional cell.", "The remaining notes are on the crystal's structure and ground state.", "Without a U, the gap in r²SCAN of a compound with moments on an open d shell can be several times too narrow."]}, "run_times": {"this_property": ["r²SCAN single point with band energies (24 atoms, 96 k-points, bands at 125 k-points, spin-polarised): 93 s on 16 vCPUs (AMD EPYC).", "r²SCAN single point, 3 runs (48 atoms, 48 k-points, spin-polarised): 29 to 76 s each on 16 vCPUs (AMD EPYC), summing to 2.7 min.", "Together these used 68 vCPU-minutes."]}}